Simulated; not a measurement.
{"formula": "LiCrGeS3", "space_group": "P2_1/m", "property": "band gap", "method": {"name": "HSE06, without phonons or spin–orbit coupling", "program": "dft", "known_error": "In our tests on 44 magnetic insulators of 3d metals, HSE06 missed the measured gap, mostly an edge of absorption, by 0.7 eV on average, and was usually too wide."}, "notes": ["Whether the gap is direct is judged in the zone of the magnetic cell, which is twice as large as the crystal's primitive cell and folds its bands.", "HSE06 can open a false gap in a magnetic chalcogenide, pnictide or intermetallic compound of V, Cr, Fe, Co or Ni that is really a metal, or make a real gap far too wide: in one of our tests three times the measured one.", "The remaining notes are on the crystal's structure and ground state.", "r²SCAN+rVV10 can choose the wrong magnetic order, or give one to a crystal that really has none."], "values": {"band_gap_eV": 1.66, "gap_type": "indirect", "least_direct_gap_eV": 1.79}, "structure": {"cell": {"a": 5.995, "b": 3.53, "c": 10.319, "beta": 101.71}, "sites": [["Li", "2e", 0.052, 0.25, 0.1527], ["Cr", "2e", 0.5491, 0.25, 0.1432], ["Ge", "2e", 0.3589, 0.25, 0.5633], ["S", "2e", 0.2527, 0.25, 0.9479], ["S", "2e", 0.6431, 0.25, 0.7606], ["S", "2e", 0.8356, 0.25, 0.3482]], "relaxed_in": "r²SCAN+rVV10", "starting_structure": "a calculated one from the Open Quantum Materials Database"}, "ground_state": {"method": "r²SCAN+rVV10", "program": "dft", "energy_above_hull_meV_per_atom": 17, "band_gap_eV": 1.12, "magnetic_order": "antiferromagnetic"}, "run_times": {"this_property": ["HSE06 single point with band energies (24 atoms, 18 k-points, bands at 10 k-points, spin-polarised): 78 s on 16 vCPUs (Intel Xeon)."]}}